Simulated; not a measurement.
{"formula": "Ni2InGe", "space_group": "P2_1/m", "property": "plasma frequency and Fermi velocity", "method": {"name": "r²SCAN", "program": "The DFT code and BoltzTraP2 26.3.1", "known_error": "In our tests on 28 metals, its plasma frequencies missed the measured ones by 13% in the median and were mostly too high, most of all in the magnets Fe and FeSn, at 1.7 and 2.6 times the measured."}, "notes": ["BoltzTraP2 interpolated the bands from 1210 irreducible k-points. The sums over the Fermi surface are at 300 K, without spin–orbit coupling. The plasma frequency is Drude's, unscreened. All electrons are taken to have one mean free path λ, which isn't calculated. Correlations that make electrons heavier are left out."], "values": {"plasma_frequency_eV": 5.99, "rms_fermi_velocity_1e5_m_per_s": 7.33, "resistivity_times_mean_free_path_1e-16_ohm_m2": 10.6, "lowest_plasma_frequency_eV": 4.93, "highest_plasma_frequency_eV": 7.23, "resistivity_times_mean_free_path_along_best_axis_1e-16_ohm_m2": 7.38, "resistivity_times_mean_free_path_along_worst_axis_1e-16_ohm_m2": 15.6}, "structure": {"cell": {"a": 3.814, "b": 5.039, "c": 6.355, "beta": 96.64}, "sites": [["Ni", "4f", 0.203, -0.0008, 0.2003], ["In", "2e", 0.744, 0.25, 0.4234], ["Ge", "2e", 0.3139, 0.25, 0.8981]], "relaxed_in": "r²SCAN", "starting_structure": "a calculated one from the Alexandria database"}, "ground_state": {"method": "r²SCAN", "program": "dft", "energy_above_hull_meV_per_atom": 48, "magnetic_order": "none"}, "notes_on_the_results": {"notes": ["The plasma frequency is 7.23 eV at 9° from a, 5.57 at 9° from the normal to the ab plane and 4.93 along b, with a root mean square of 5.99. On their own k-mesh, these sums have 0.39 states per eV and atom at the Fermi level.", "The resistivity times λ is 7.38 × 10⁻¹⁶ Ω m² at 8° from a, 11.9 at 8° from the normal to the ab plane and 15.6 along b, with a harmonic mean of 10.6."]}, "run_times": {"this_property": ["r²SCAN single point with band energies, 5 runs (8 atoms, 360 k-points): from 10 s (bands at 180 k-points) to 19 s (bands at 320 k-points) on 16 vCPUs (AMD EPYC), summing to 74 s.", "BoltzTraP2, band interpolation and Boltzmann transport, 3 runs (8 atoms, 6 bands): from 9 s (180 irreducible k-points) to 13 s (1,210 irreducible k-points) on 4 vCPUs (AMD EPYC), summing to 34 s.", "Together these used 22 vCPU-minutes."]}}